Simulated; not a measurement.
{"formula": "Ni3Pt4Sb", "space_group": "I4/mmm", "property": "orbital make-up of the electronic states", "method": {"name": "r²SCAN, with Löwdin's projections of the states", "program": "our DFT code", "known_error": "In our tests on 61 crystals, our DFT code and VASP agreed within 0.05 eV on a centre and 1 point on a share nine times in ten, but another choice of orbitals often changes a share by 10 to 60% of itself, and typically moves a centre by 0.1 eV, or by 0.3 for an early metal's d and 0.7 for a metal's p."}, "notes": ["Our DFT code projects the states on free atoms' orbitals, made orthogonal by Löwdin's method, and our own script averages over energy, so counts and shares are approximate.", "A shell's centre is the mean energy of the middle 80% of its filled states, over all its element's atoms, and its marks are the means around their 10% and 90% points. Its count includes its share of the bonds, so a formally empty shell has one too.", "Energies are from the Fermi level, and states are counted down to −12 eV, or −17 for Sb 5s and Sb 5p. A shell may have gaps between its marks, so its centre is a mean and needn't be a level. Weight in a distant band can pull a mark far out, and the centre too.", "Densities of states are of both spins, and are converged to about 5%, except beside narrow peaks and in dips. Those at the Fermi level are averaged over about 0.1 eV, so beside a steep edge they take in its tail.", "The rest of the states lies in shells that aren't named, such as most elements' outer s, or in no orbital, as between the atoms. Most metals' empty p shells aren't projected on, so their neighbours' counts and shares take in part of that weight.", "These states are calculated without spin–orbit coupling, which would split Pt 5d and Sb 5p.", "The remaining notes are on the crystal's structure and ground state.", "r²SCAN can give a metal moments that are too large, or that the real one lacks, and can choose the wrong order."], "caution": "The crystal's structure or ground state is in some doubt; see the notes after the results.", "structure": {"cell": {"a": 3.925, "c": 14.78}, "sites": [["Ni", "2a", 0, 0, 0], ["Ni", "4e", 0, 0, 0.2483], ["Pt", "8g", 0, 0.5, 0.1326], ["Sb", "2b", 0, 0, 0.5]], "relaxed_in": "r²SCAN", "starting_structure": "a calculated one from the Alexandria database"}, "values": {"filled_shells": {"Ni 3d": {"electrons_per_atom": 8.8, "centre_eV": -1.95, "lower_mark_eV": -4.3, "upper_mark_eV": -0.6}, "Pt 5d": {"electrons_per_atom": 9.0, "centre_eV": -3.84, "lower_mark_eV": -6.1, "upper_mark_eV": -1.3}, "Sb 5s": {"electrons_per_atom": 1.6, "centre_eV": -10.74, "lower_mark_eV": -12.6, "upper_mark_eV": -2.6}, "Sb 5p": {"electrons_per_atom": 3.3, "centre_eV": -5.71, "lower_mark_eV": -8.1, "upper_mark_eV": -1.9}}, "states_at_the_fermi_level_per_eV_per_atom": 0.9, "mean_states_per_eV_per_atom_in_ranges_from_the_fermi_level": {"−1.5 to 0 eV": 1.35, "−0.3 to 0 eV": 0.78, "0 to 0.3 eV": 0.9, "0 to 1.5 eV": 0.54}, "shares_at_the_fermi_level_percent": {"Ni 3d": 57, "Pt 5d": 34, "Sb 5p": 3, "Sb 5s": 1, "the rest": 6}, "states_at_the_fermi_level_per_eV_per_atom_of_its_element": {"Ni 3d": 1.35, "Pt 5d": 0.6, "Sb 5s": 0.05, "Sb 5p": 0.22}}, "ground_state": {"method": "r²SCAN", "program": "our DFT code", "energy_above_hull_meV_per_atom": 60, "magnetic_order": "ferromagnetic", "kind_of_order_is_decided_in_this_method": false}, "notes_on_the_results": {"notes": ["Within 1.5 eV of the Fermi level the density of states, per eV and atom and averaged over about 0.1 eV, is highest (2.24) at −1.30 eV. Within 1.5 eV of the Fermi level it is lowest (0.33) at +1.15 eV.", "The remaining notes are on the crystal's structure and ground state.", "The magnetic order is undecided, since the lowest states are too close to rank with confidence."]}, "run_times": {"this_property": ["Our DFT code, r²SCAN single point with density of states (8 atoms, 9×9×9 k-mesh, 17×17×17 k-mesh for the density of states, spin-polarised): 54 s on 16 vCPUs (AMD EPYC)."]}}